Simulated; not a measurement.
{"what": "the N 1s XPS line at a defect", "defect": "a dangling bond on N, backed by two Si and one Ga", "place": "1.1 Å into the amorphous Si₃N₄ from interface 1, the Ga face, (0001), of GaN under Si₃N₄", "stack": "Si₃N₄ on the polar faces of GaN", "series": ["XPS lines: the dangling bonds of one stack, in a stack of Si₃N₄ on the polar faces of GaN", "XPS lines: the dangling bond left at site 152 in a stack of Si₃N₄ on the polar faces of Al₀.₂₅Ga₀.₇₅N, and in stacks of the same bonding, by the channel's share of Al"], "model": "The clean cell has 292 atoms and is 11.5 × 11.5 Å in the plane. It repeats 12 Å of GaN and 11 Å of amorphous Si₃N₄, with no vacuum. In the plane the GaN has r²SCAN's lattice constant (a = 3.184 Å). The film is one small network of about 3.0 g/cm³, which stands in for the glass. 10% of its atoms are H, which its band edges and permittivity leave out. Interface 1 has 13 Ga–N bonds to the film. Interface 2 has seven N–Si bonds to the film, with three threefold N atoms left unbonded to it. Both faces' bonding was chosen by counting electrons, to fill every bond and to offset the crystal's polarisation. In r²SCAN the highest filled level, which lies mostly on N in the film, is 0.4 eV over the channel's valence edge. The cell has one twofold N atom, five fourfold N atoms and one fivefold Si atom. The cell is one of 48 networks that were annealed by switching bonds under a model of springs, with 21 H atoms on chosen sorts of site. The learned potential PET-MAD relaxed the lowest, and r²SCAN chose among eight for a low energy, a clean gap, a small field in the channel and a usual density. The cell was aged until 47 anneals and pushes with PET-MAD proposed nothing that r²SCAN put 0.01 eV lower. r²SCAN then relaxed its atoms and its period. A real interface has many local structures, and this is only one.", "method": "XPS binding energies by ΔSCF in VASP 6.6.1, with plane waves to 420 eV and PAW potentials, in the screened hybrid HSE06, the meta-GGA r²SCAN and the GGA PBEsol, each self-consistent. A binding energy is the total energy with one core electron taken from one atom, less the ground state's, with the atoms held. The valence electrons relax about the hole. The hole is spherical and has no spin, and the other core electrons are frozen, so there are no multiplets, spin–orbit splittings, satellites or widths. The structures were relaxed beforehand in our DFT code's HSE06. The runs have the one k-point (¼, ¼, ¼). The electron leaves the cell, and the hole's periodic images are removed by this study's own solution of Komsa and Pasquarello's model, with the layers' calculated optical permittivities. That leaves a lone hole at its nearest interface, with the thick layer on each side going on for ever, and with any layer of under 8.5 Å between them as it is. No layer has free carriers. The defect has the lowest form that a search found near its site, from starts that were built by rule or proposed by learned potentials. It's named as it was built, and its bonds show what it became. Only a few of the added and near atoms have a hole. Most near ones were picked for a bond to an added atom or for the largest change of their potential in our DFT code, so they aren't typical. Each charge has the spin that a search for lower electronic states found in our DFT code, and keeps it with the hole. Of the charges that stayed at the defect, those given are up to three that HSE06 has lowest as the Fermi level crosses the gap of GaN, with the one at its top, and the neutral one of a bare O vacancy. None under −4 was tried, and those over +4 only for some impurities and added protons. The defect's own images are removed by that model too, with static permittivities, and its cell is lined up with the clean stack at the far atoms. The PAW files are Ga_d, H, N and Si_GW. VASP's warning from BRMIX comes once, as a charged cell's run starts from neutral atoms' densities, and is harmless there. Where mixing didn't settle, a run went on by direct minimisation, and any error from FEXCP is that first try's.", "known_errors": "Against measurements, this study's HSE06 values (r²SCAN's at metals) were off on average by 0.32 eV (28.4%) in 55 shifts of atoms at interfaces or defects (with the right sign in 50 of the 51 of 0.3 eV or more), 0.33 eV (12.1%) in 16 shifts between layers (with the right sign in 16 of the 16 of 0.3 eV or more) and 0.42 eV (42% of a typical shift of 1 eV) in 38 lines counted from another element's or from a metal's Fermi level. Our marks are 25% with nine right signs in ten for each of the first two groups, and 0.5 eV for the third. By those, the first misses. Without GeO₂'s values, whose miss led us to change Ge's PAW file, the first group was 0.29 eV (26.6%) off, and the first misses. 49 more measured values have no calculated one. A measured peak's assignment to a bonding is itself often inferred, and some were measured on another shell, as Ga's and Ge's 3d. As a test of the frozen core, HSE06's shifts between gas molecules were set against all-electron ΔSCF in PySCF: N 1s was, on average over 5 shifts, 0.07 eV (2%) off. In r²SCAN, a cell of twice the area moved six shifts in three clean stacks by up to 0.04 eV (4% of a shift of 1 eV), and a 4 × 4 mesh of k-points by up to 0.01. A shift between two layers includes this model's interface dipole. Its error can only be judged from the band offsets, which have the functional's own error too. In our DFT code's HSE06 its barrier for holes from amorphous Si₃N₄ into GaN, at its (0001) face, is 0.10 eV (23%) over the median of 4 laboratories' measurements, which span 1.6 eV. In our DFT code's HSE06 its barrier for holes from GaN into amorphous Si₃N₄, at its (000-1) face, is 0.51 eV (11% of the latter layer's calculated gap) under the median of 2 laboratories' measurements. Over this study's defects the size checks average 0.02, 0.03 and 0.07 eV at charges 0, ±1 and ±2 (about 9, 3 and 6% of the initial-state changes), though far-reaching forms have none. At ±3 and ±4, where few have one, the correction for the defect's images averages 0.4 eV (25%). No higher charge has one, so those are the least sure. ", "notes": ["An unpaired electron splits the lines of the atoms that it lies on, and the values are of the mean.", "No value is given where it wasn't run, as r²SCAN's hole had drawn electrons into an empty level. That is so in HSE06 for N151 in charge 0.", "No value is given where the hole pulls an empty level under the filled ones, and draws electrons into it, which sudden photoemission need not do. That is so in r²SCAN and PBEsol for N151 in charge 0 and N185 in charge 0."], "conventions": "A shift is positive where the binding energy is higher, and counts from a layer's mean line in the clean stack: N 1s from that of the GaN. A mean line is that of the layer's regular inner atoms, with their mean initial state and the mean screening of up to three of them. A shift's initial-state part is that of the core's Kohn–Sham level in the ground state, and its final-state part is the rest, which comes from how the hole is screened. Each binding energy is calculated as a difference from the same line in a gas, and put on an absolute scale by the measured N 1s at 405.56 eV in NH₃ (as given in Huang, J. Chem. Theory Comput., 20, 7990, 2024). A shift uses no measured value. The valence edge of GaN is its bulk's, at the layer's middle in the clean stack, in each functional's own bands, and a crystal's includes spin–orbit coupling. Its distance from this cell's last filled level is our DFT code's, with r²SCAN's for PBEsol. A measurement from the Fermi level is higher by that level's height over the edge. An IAO charge is an atom's charge in our DFT code's intrinsic atomic orbitals, in HSE06, without the hole. Atoms keep their numbers in the clean stack. A depth counts from the plane that divides two layers, which an interface's own atoms can lie on either side of. Interface 1 is the Ga face, (0001), of GaN under Si₃N₄. Interface 2 is the N face, (000-1), of GaN under Si₃N₄. Added atoms follow the last. A change is an atom's binding energy with the defect, less its own in the clean stack. Places in Å count from the defect's centre, with z across the layers. A size check is what a cell of twice the area, relaxed again, would add to a line's initial-state part, going by the potential at that atom in our DFT code's HSE06. The values don't include it.", "mean_lines_of_the_clean_stack": [{"line": "N 1s", "layer": "GaN", "inner_atoms": 45, "of_which_a_hole_counts_in_the_mean": 1, "shift_eV": "the zero", "N 1s binding energy from the valence edge of GaN, eV": {"HSE06": 395.25, "r²SCAN": 395.7, "PBEsol": 396.15}, "standard_deviation_of_their_initial_state_shifts_in_PBEsol_eV": 0.08, "slope_of_the_layer's_initial_state_shifts_along_z_in_PBEsol_eV_per_nm": -0.04, "part of the line that is screening by the other layers, in the continuum model, eV": 0.02}, {"line": "N 1s", "layer": "amorphous Si₃N₄", "inner_atoms": 38, "of_which_a_hole_counts_in_the_mean": 3, "shift_eV": {"HSE06": 0.13, "r²SCAN": 0.16, "PBEsol": 0.1}, "N 1s binding energy from the valence edge of GaN, eV": {"HSE06": 395.39, "r²SCAN": 395.87, "PBEsol": 396.26}, "standard_deviation_of_their_initial_state_shifts_in_PBEsol_eV": 0.32, "slope_of_the_layer's_initial_state_shifts_along_z_in_PBEsol_eV_per_nm": 0.22, "part of the line that is screening by the other layers, in the continuum model, eV": -0.03}], "the_same_atoms_in_the_clean_stack": [{"atom": "N151", "place": "1.1 Å into the amorphous Si₃N₄ from interface 1", "bonds_angstrom": {"H152": 1.03, "Si208": 1.824, "Si211": 1.83, "Ga148": 1.969}, "iao_charge": -0.93, "N 1s shift, eV": {"HSE06": 0.82, "r²SCAN": 0.85, "PBEsol": 0.7}, "parts_of_PBEsol's_shift_eV": {"initial_state": -0.12, "final_state": 0.82}}, {"atom": "N185", "place": "2.7 Å into the amorphous Si₃N₄ from interface 1", "bonds_angstrom": {"H186": 1.021, "Si193": 1.704, "Si199": 1.744}, "bond_angles_degrees": [110, 111, 136], "iao_charge": -1.0, "N 1s shift, eV": {"HSE06": 0.5, "r²SCAN": 0.56, "PBEsol": 0.43}, "parts_of_PBEsol's_shift_eV": {"initial_state": -0.58, "final_state": 1.01}}], "with_the_defect": [{"charge": "+1", "net_spin_moment_mu_B": 0, "Fermi levels at which our DFT code's HSE06 has it lowest of the charges that stayed at the defect, in eV over the valence edge of GaN where that layer comes nearest, in a gap of 3.21 eV": [0.0, 1.29], "place": "1.4 Å into the amorphous Si₃N₄ from interface 1", "new_bonds_angstrom": {"N151–N185": 1.52}, "atoms_with_a_hole": [{"atom": "N151", "which": "0.0 Å from the defect's centre", "place": "1.4 Å into the amorphous Si₃N₄ from interface 1", "bonds_angstrom": {"N185": 1.524, "Si211": 1.899, "Si208": 1.916, "Ga148": 2.144}, "iao_charge": -0.63, "N 1s shift, eV": {"HSE06": 2.76, "r²SCAN": 2.67, "PBEsol": 2.47}, "parts_of_PBEsol's_shift_eV": {"initial_state": 2.16, "final_state": 0.31}, "change_eV": {"HSE06": 1.94, "r²SCAN": 1.82, "PBEsol": 1.77}, "parts_of_PBEsol's_change_eV": {"initial_state": 2.28, "final_state": -0.51}, "size_check_eV": 0.02}, {"atom": "N185", "which": "1.5 Å from the defect's centre", "place": "2.2 Å into the amorphous Si₃N₄ from interface 1", "bonds_angstrom": {"H186": 1.038, "N151": 1.524, "Si199": 1.929, "Si193": 1.963}, "iao_charge": -0.53, "N 1s shift, eV": {"HSE06": 3.8, "r²SCAN": 3.73, "PBEsol": 3.46}, "parts_of_PBEsol's_shift_eV": {"initial_state": 2.88, "final_state": 0.58}, "change_eV": {"HSE06": 3.3, "r²SCAN": 3.17, "PBEsol": 3.03}, "parts_of_PBEsol's_change_eV": {"initial_state": 3.47, "final_state": -0.44}, "size_check_eV": 0.02}], "near_atoms_angstrom": {"N151": [0.0, 0.0, 0.0], "N185": [0.7, -1.05, 0.86], "Si211": [0.37, 1.8, 0.48], "Si208": [-1.85, -0.45, 0.24], "H186": [0.64, -1.92, 0.29], "Ga148": [0.06, -0.18, -2.14], "Si199": [-0.51, -1.41, 2.31], "N169": [-1.95, -0.65, 1.92], "N253": [-0.91, 2.69, -0.23], "N275": [0.11, 1.83, 2.19], "N266": [-2.02, -2.04, -0.31], "N276": [1.95, 2.14, -0.09], "N243": [-2.83, 0.78, -0.26], "Si193": [2.61, -0.92, 1.29], "N123": [0.48, 1.59, -2.74], "H170": [-2.17, 0.16, 2.49], "N130": [-1.71, -0.65, -2.77]}, "PBEsol's initial-state changes of the near atoms' lines, with no hole, eV": {"N151 1s": 2.28, "N185 1s": 3.47, "Si211 2p": 0.43, "Si208 2p": 0.58, "Ga148 2p": 0.57, "Si199 2p": 0.85, "N169 1s": 0.68, "N253 1s": 0.43, "N275 1s": 0.26, "N266 1s": 0.34, "N276 1s": 0.31, "N243 1s": 0.44, "Si193 2p": 1.16, "N123 1s": 0.4, "N130 1s": 0.38}}, {"charge": "0", "net_spin_moment_mu_B": 1, "hirshfeld_spins_in_dft's_HSE06": {"N151": 0.6, "N185": 0.13}, "Fermi levels at which our DFT code's HSE06 has it lowest of the charges that stayed at the defect, in eV over the valence edge of GaN where that layer comes nearest, in a gap of 3.21 eV": [1.3, 1.54], "place": "1.1 Å into the amorphous Si₃N₄ from interface 1", "atoms_with_a_hole": [{"atom": "N151", "which": "0.0 Å from the defect's centre", "place": "1.1 Å into the amorphous Si₃N₄ from interface 1", "bonds_angstrom": {"Si208": 1.801, "Si211": 1.805, "Ga148": 1.964}, "bond_angles_degrees": [108, 119, 120], "iao_charge": -0.76, "size_check_eV": 0.0}, {"atom": "N185", "which": "2.5 Å from the defect's centre", "place": "2.6 Å into the amorphous Si₃N₄ from interface 1", "bonds_angstrom": {"H186": 1.021, "Si193": 1.716, "Si199": 1.746}, "bond_angles_degrees": [109, 112, 134], "iao_charge": -0.94, "N 1s shift, eV": {"HSE06": 0.35}, "change_eV": {"HSE06": -0.15}, "size_check_eV": -0.01}], "near_atoms_angstrom": {"N151": [0.0, 0.0, 0.0], "Si208": [-1.6, -0.66, 0.49], "Si211": [0.55, 1.58, 0.69], "Ga148": [0.25, -0.38, -1.91], "N185": [1.22, -1.66, 1.44], "N253": [-0.72, 2.54, 0.03], "H186": [1.08, -2.34, 0.69], "N243": [-2.66, 0.54, 0.02], "N169": [-1.59, -0.9, 2.16], "N276": [2.15, 1.91, 0.14], "N266": [-1.8, -2.27, -0.06], "N275": [0.36, 1.57, 2.42], "N123": [0.7, 1.39, -2.53], "Si199": [-0.14, -1.71, 2.53], "N130": [-1.52, -0.89, -2.55], "Si198": [-2.33, 2.18, 0.55], "H170": [-1.76, -0.11, 2.76]}, "PBEsol's initial-state changes of the near atoms' lines, with no hole, eV": {"N151 1s": 0.14, "Si208 2p": -0.14, "Si211 2p": -0.11, "Ga148 2p": -0.09, "N185 1s": 0.32, "N253 1s": 0.18, "N243 1s": 0.08, "N169 1s": -0.04, "N276 1s": 0.0, "N266 1s": -0.06, "N275 1s": -0.07, "N123 1s": -0.03, "Si199 2p": 0.01, "N130 1s": -0.04, "Si198 2p": 0.09}}, {"charge": "−1", "net_spin_moment_mu_B": 0, "Fermi levels at which our DFT code's HSE06 has it lowest of the charges that stayed at the defect, in eV over the valence edge of GaN where that layer comes nearest, in a gap of 3.21 eV": [1.55, 3.21], "place": "1.1 Å into the amorphous Si₃N₄ from interface 1", "atoms_with_a_hole": [{"atom": "N151", "which": "0.0 Å from the defect's centre", "place": "1.1 Å into the amorphous Si₃N₄ from interface 1", "bonds_angstrom": {"Si208": 1.729, "Si211": 1.736, "Ga148": 1.881}, "bond_angles_degrees": [108, 116, 119], "iao_charge": -1.08, "N 1s shift, eV": {"HSE06": -1.51, "r²SCAN": -1.45, "PBEsol": -1.43}, "parts_of_PBEsol's_shift_eV": {"initial_state": -2.03, "final_state": 0.6}, "change_eV": {"HSE06": -2.32, "r²SCAN": -2.29, "PBEsol": -2.13}, "parts_of_PBEsol's_change_eV": {"initial_state": -1.91, "final_state": -0.22}, "size_check_eV": 0.0}, {"atom": "N185", "which": "2.8 Å from the defect's centre", "place": "2.8 Å into the amorphous Si₃N₄ from interface 1", "bonds_angstrom": {"H186": 1.017, "Si193": 1.685, "Si199": 1.716}, "bond_angles_degrees": [110, 111, 139], "iao_charge": -1.0, "N 1s shift, eV": {"HSE06": -0.32, "r²SCAN": -0.24, "PBEsol": -0.33}, "parts_of_PBEsol's_shift_eV": {"initial_state": -1.34, "final_state": 1.01}, "change_eV": {"HSE06": -0.82, "r²SCAN": -0.8, "PBEsol": -0.76}, "parts_of_PBEsol's_change_eV": {"initial_state": -0.76, "final_state": 0.0}, "size_check_eV": -0.01}], "near_atoms_angstrom": {"N151": [0.0, 0.0, 0.0], "Si208": [-1.56, -0.59, 0.47], "Si211": [0.47, 1.54, 0.64], "Ga148": [0.2, -0.33, -1.84], "H186": [1.1, -2.38, 0.8], "N253": [-0.77, 2.64, 0.05], "N185": [1.28, -1.83, 1.64], "N243": [-2.72, 0.58, 0.06], "N169": [-1.6, -0.87, 2.15], "N276": [2.1, 1.93, 0.14], "N266": [-1.86, -2.22, -0.05], "N275": [0.31, 1.59, 2.41], "N123": [0.65, 1.44, -2.53], "Si199": [-0.17, -1.7, 2.56], "N130": [-1.56, -0.85, -2.54], "H170": [-1.77, -0.08, 2.75], "N122": [1.54, -1.66, -2.37]}, "PBEsol's initial-state changes of the near atoms' lines, with no hole, eV": {"N151 1s": -1.91, "Si208 2p": -0.85, "Si211 2p": -0.76, "Ga148 2p": -0.73, "N253 1s": -0.55, "N185 1s": -0.76, "N243 1s": -0.58, "N169 1s": -0.61, "N276 1s": -0.5, "N266 1s": -0.56, "N275 1s": -0.52, "N123 1s": -0.43, "Si199 2p": -0.58, "N130 1s": -0.44, "N122 1s": -0.42}}], "agreement_of_the_functionals_on_the_changes": {"margin": 0.1, "all methods": {"on_each_atom's_sign": {"agree": 4, "disagree": 0}, "on_each_pair's_order": {"agree": 6, "disagree": 0}}, "r²SCAN against HSE06": {"on_each_atom's_sign": {"agree": 4, "disagree": 0}, "on_each_pair's_order": {"agree": 6, "disagree": 0}, "mean_difference": -0.05, "mean_absolute_difference_as_percent_of_the_mean_size": 3.6, "mean_absolute_difference_in_changes_between_atoms_as_percent_of_their_mean_size": 3.2}, "PBEsol against HSE06": {"on_each_atom's_sign": {"agree": 4, "disagree": 0}, "on_each_pair's_order": {"agree": 6, "disagree": 0}, "mean_difference": -0.0475, "mean_absolute_difference_as_percent_of_the_mean_size": 8.2, "mean_absolute_difference_in_changes_between_atoms_as_percent_of_their_mean_size": 8.2}}, "median minutes for one hole on 32 CPUs, with each functional starting from the last one's orbitals": {"PBEsol": 5.8, "r²SCAN": 5.8, "HSE06": 42.7}, "run_times": ["single points of the ground state in VASP, in PBEsol, then r²SCAN, then HSE06, 4 runs (291 to 292 atoms): 4,481 to 11,248 s each on 32 vCPUs (AMD EPYC, Intel Xeon).", "single points with a core hole in VASP, in PBEsol, then r²SCAN, then HSE06, 11 runs (291 to 292 atoms): 1,924 to 9,593 s each on 32 vCPUs (AMD EPYC, Intel Xeon).", "single points with a core hole in VASP, in PBEsol, then r²SCAN (291 atoms): 6,165 s on 32 vCPUs (AMD EPYC)."]}